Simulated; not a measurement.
{"film": "amorphous In–Zn oxide (In:Zn = 1:3)", "defect": "none", "method": "Plane-wave PAW DFT in VASP 6.6.1, with the potentials In_d, Ga_d_GW, Zn, O and H, at 450 eV, in a periodic amorphous cell of about 72 metal atoms, made self-consistent at the one k-point (¼, ¼, ¼). Each run begins with a rough one in PBEsol, which in a charged cell gives a BRMIX warning, as it starts from neutral atoms. Every run is a single point at a structure that r²SCAN relaxed in our DFT code, in a cell that a learned potential had quenched. r²SCAN and LAK are meta-GGAs, and HSE06 is a screened hybrid. A shift is a core electron's binding energy, as XPS sees it, less its element's mean in the perfect cell. An initial-state shift has no hole, and is that of the depth of r²SCAN's 1s level, for the metals too. A shift with the hole comes from the cost in total energy of taking an electron from one atom's O 1s, In 3d, Ga 2p or Zn 2p shell and out of the cell, while the valence electrons relax, without spin, and the atoms and the other core electrons are held. That cost less the 1s level's depth is set against its mean over eight O, or two atoms of that metal, drawn at random from the perfect cell, and the difference is added to the initial-state shift. So a cell's drawn atoms of one element have the same mean shift in every method, and the methods' agreement on the metals is partly by construction. The crystals were relaxed in r²SCAN in VASP, and then run likewise. In, Ga and Zn count as bonded to O within 2.65, 2.35 and 2.5 Å, and to H within 2.45, 2.2 and 2.25, and H to O within 1.3.", "film's_making": "The film is modelled by 7 cubic, periodic and stoichiometric cells of 153 atoms, with no surface and no hydrogen of their own. A learned potential cooled each from a melt, at 30 K/ps from 1,900 to 700 K, at no pressure. Most compositions were cooled more slowly, but those like this one then tend to crystallise. 3 more of this film's cells were dropped for beginning to crystallise. r²SCAN relaxed the cells to zero pressure, though a cube keeps a shear stress of about 1 GPa, and aged them: it put a vacancy (neutral, and +2) or a proton at each O, or a hydride beside each metal atom, relaxed, undid that and relaxed again, and kept any form that was over 0.04 eV lower with no O–O or metal–metal bond. A wider search can still find lower ones. A sputtered or ALD film isn't made so, and its structure may differ.", "known_errors": "An initial-state shift can have the wrong sign beside a defect: in our first 450 or so defects, r²SCAN's hole added 0.4 to 1.0 eV at a hydroxyl, and took 0.3 to 1.0 eV from a metal with trapped electrons, 0.2 ± 0.1 from a hydride's metal and 0.1 ± 0.2 from an O beside a vacancy. Beside a charged defect that was alone, with no free carriers, the shifts would be roughly 0.2 eV higher for each positive charge and lower for each negative one, which can be 100% of them, and that isn't added. The few drawn atoms leave the zero of the shifts with a hole unsure by about 0.04 eV, or 8% of a shift of 0.5 eV. In five defects' cells, a cutoff of 600 eV or four k-points moved r²SCAN's shifts by at most 0.01 eV, or 2% of their mean size. Between gases, such shifts were within about 5% of those of PySCF with all electrons, though each metal had only two or three gases. No larger cell was tried, and no second code has repeated a film.", "lab_check": "Against hydroxyls' measured O 1s shifts in eight crystalline hydroxides and oxyhydroxides, r²SCAN's were 14% (0.16 eV) off on average, mostly too small, which passes our bar of 25%. LAK's and HSE06's were 12% off. In amorphous InGaZnO₄, ZnGa₂O₄ and ZnAl₂O₄, seven separations of O 1s from a metal's line, less the same in that metal's own oxide, were 92% (0.23 eV) off in r²SCAN, which misses that bar, though the sources themselves scatter by 0.1 to 0.3 eV. The shifts of metal–metal bonds in GaSe and InSe had the right sign and were 33% too small, but are too few for a test. No shift at a vacancy or a hydride was checked.", "summary_of": "XPS shifts", "density_g/cm³": 6.03, "cells": 7, "the In 3d shift of an atom drawn at random, with the hole, in eV": {"values": 14, "mean": {"r²SCAN": 0.02, "LAK": 0.02, "HSE06": 0.02}, "standard_deviation": {"r²SCAN": 0.19, "LAK": 0.2, "HSE06": 0.19}, "least": {"r²SCAN": -0.28, "LAK": -0.29, "HSE06": -0.28}, "most": {"r²SCAN": 0.42, "LAK": 0.43, "HSE06": 0.44}, "mean_by_the_atom's_neighbours,_or_for_a_hydroxyl's_H_by_its_O's": {"5 O (5 values)": {"r²SCAN": -0.03, "LAK": -0.04, "HSE06": -0.03}, "6 O (9 values)": {"r²SCAN": 0.05, "LAK": 0.06, "HSE06": 0.05}}}, "the O 1s shift of an atom drawn at random, with the hole, in eV": {"values": 56, "mean": {"r²SCAN": 0.06, "LAK": 0.06, "HSE06": 0.06}, "standard_deviation": {"r²SCAN": 0.29, "LAK": 0.29, "HSE06": 0.3}, "least": {"r²SCAN": -0.66, "LAK": -0.66, "HSE06": -0.66}, "most": {"r²SCAN": 0.59, "LAK": 0.62, "HSE06": 0.62}, "mean_by_the_atom's_neighbours,_or_for_a_hydroxyl's_H_by_its_O's": {"In2Zn2 (13 values)": {"r²SCAN": 0.07, "LAK": 0.08, "HSE06": 0.09}, "In3Zn (4 values)": {"r²SCAN": 0.1, "LAK": 0.12, "HSE06": 0.12}, "InZn3 (22 values)": {"r²SCAN": 0.11, "LAK": 0.11, "HSE06": 0.11}, "Zn4 (9 values)": {"r²SCAN": 0.17, "LAK": 0.16, "HSE06": 0.15}}}, "the Zn 2p shift of an atom drawn at random, with the hole, in eV": {"values": 14, "mean": {"r²SCAN": -0.02, "LAK": -0.02, "HSE06": -0.02}, "standard_deviation": {"r²SCAN": 0.26, "LAK": 0.27, "HSE06": 0.27}, "least": {"r²SCAN": -0.4, "LAK": -0.45, "HSE06": -0.42}, "most": {"r²SCAN": 0.62, "LAK": 0.62, "HSE06": 0.64}, "mean_by_the_atom's_neighbours,_or_for_a_hydroxyl's_H_by_its_O's": {"4 O (10 values)": {"r²SCAN": -0.04, "LAK": -0.05, "HSE06": -0.04}, "5 O (4 values)": {"r²SCAN": 0.01, "LAK": 0.04, "HSE06": 0.01}}}, "the binding energy of O 1s less In 3d's, less the same in crystalline In₂O₃, in eV": {"values": 7, "mean": {"r²SCAN": 0.01, "LAK": -0.02, "HSE06": -0.04}, "standard_deviation": {"r²SCAN": 0.05, "LAK": 0.05, "HSE06": 0.05}, "least": {"r²SCAN": -0.1, "LAK": -0.12, "HSE06": -0.14}, "most": {"r²SCAN": 0.06, "LAK": 0.04, "HSE06": 0.01}}, "the binding energy of O 1s less Zn 2p's, less the same in crystalline ZnO, in eV": {"values": 7, "mean": {"r²SCAN": -0.48, "LAK": -0.5, "HSE06": -0.45}, "standard_deviation": {"r²SCAN": 0.05, "LAK": 0.05, "HSE06": 0.05}, "least": {"r²SCAN": -0.57, "LAK": -0.6, "HSE06": -0.55}, "most": {"r²SCAN": -0.44, "LAK": -0.44, "HSE06": -0.41}}}